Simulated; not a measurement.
{"molecule": "GeMe(SiH3)", "what": "The cross section and rate for the ionisation of methyl(silyl)germanium by electrons, with its polarisability, in the gas", "formula": "CH6GeSi", "ligands": {"Me": "methyl", "SiH3": "silyl"}, "about": "Each species is calculated as one molecule in vacuum, in its lowest form found. Molecules are chosen to fill series, and some have never been made.", "series": ["The ions of MMe(SiH3), in the gas", "The ions of Ge(SiH3)X, in the gas", "The ions of GeMeX, in the gas", "The ions of GeMeₙ(SiH3), in the gas", "The ions of GeMe₂₋ₙ(SiH3)ₙ, in the gas"], "method": {"structure": "The lowest form found of the neutral, a singlet, from starts that the learned potential OrbMol-v2 proposed. It was relaxed in ωB97X-D3(BJ), in PySCF.", "cross_section": "The binary-encounter-Bethe (BEB) model of Kim and Rudd (Phys. Rev. A 50, 3954), a formula with no fitted constant, on the binding and kinetic energies of Hartree–Fock orbitals from PySCF 2.15.1. Those are in def2-TZVP. The level with the largest share (96%) of the orbital that ωB97X-D3(BJ)'s ion lacks is moved to ωB97M-V's vertical ionisation energy, as is any that lies above that, and the others keep Hartree–Fock's energies, which are often too deep. The rates depend strongly on those levels, so they're rougher than the peak. It's the total over all the ions that a collision gives, but leaves out excitation followed by autoionisation. Orbitals of like energies are listed together. Atoms beyond Ne have that basis uncontracted, and SBKJC core potentials, after Huo and Kim (Chem. Phys. Lett. 319, 576). Ionisation from those cores is left out.", "on_G₀W₀'s_levels": "The same sum, on ωB97X-D3(BJ)'s orbitals in that basis, with their binding energies from PySCF's G₀W₀ (density-fitted, by analytic continuation), and with no level moved. Each estimates a band of the photoelectron spectrum, without spin–orbit coupling, though beyond about 20 eV a real band often breaks up into satellites. Levels that DFT puts deeper than 40 eV only keep DFT's energies, and are marked so. A level's make-up is Löwdin's, in the free atoms' orbitals.", "dipole_and_polarisability": "ωB97M-V without its VV10 term, in PySCF, with all electrons in x2c-TZVPPall and diffuse functions. The polarisability is the electronic part alone, from the dipole in small static fields."}, "checks_against_measurements": ["On 13 measured peak cross sections of main-group molecules (etchants, CO2 and halides of Si, Ga, Ge and Sn), BEB on Hartree–Fock's levels is off by a mean of 1.54 Å² (20.6%), and it misses the limits that were set beforehand (20% in values, 50% in their differences, and 85% of those with the right sign). Its mean signed error is -9.8%, and its largest is 3.71 Å². Its differences between related molecules are 38% off, and 10 of the 11 that are clearly not zero have the right sign. On those 13, BEB on G₀W₀'s levels is off by 22.7%, and misses the limits too. On 7 more (alcohols, oxides of nitrogen and C2H2), which are too few to judge, the two are off by 12.5% and 20.6%, or 16.1% and 19.5% with a rough value for SiMe4.", "The rates, and the cross sections away from the peak, aren't checked.", "On 240 measured photoelectron bands up to 20 eV, of 50 small closed-shell molecules with no metal (matched in order), G₀W₀ is off by a mean of 0.24 eV (1.6%) and at most 1.0 eV, which passes the limit of 3% that was set beforehand. On 58 measured first bands of closed shells, many with heavy atoms, G₀W₀ is off by a mean of 0.15 eV (1.3%) and at most 0.5 eV, which passes the limit of 3% that was set beforehand. Radicals' aren't checked.", "On 16 measured polarisabilities (of hydrides, halides, three metallocenes and OsO4), ωB97M-V is off by a mean of 0.31 Å³ (3.6%), which passes the limit of 6% that was set beforehand, as do its trends. It had no case like this one, so this counts as unchecked."], "vertical_ionisation_energy_eV": {"ωB97M-V": 8.21, "PBE0-D3(BJ)": 8.14, "r²SCAN-D4": 8.12, "B2GP-PLYP-D3(BJ)": 8.18, "CCSD(T)": 8.33}, "Hartree–Fock_orbitals_[binding_eV,kinetic_eV,electrons]": [[8.2, 13.2, 2, "moved to the ionisation energy"], [10.4, 20.5, 2], [12.9, 14.6, 4], [15.2, 24.7, 4], [16.6, 13.5, 2], [19.7, 9.0, 2], [25.7, 30.8, 2], [305.2, 435.9, 2]], "BEB_cross_section_Å²": {"10 eV": 0.617, "12 eV": 1.48, "15 eV": 3.05, "20 eV": 5.89, "30 eV": 9.49, "50 eV": 11.6, "70 eV": 11.5, "100 eV": 10.6, "200 eV": 7.83, "500 eV": 4.33, "1000 eV": 2.56}, "its_peak": {"eV": 58, "Å²": 11.7}, "BEB_rate_coefficient_for_Maxwellian_electrons_m³_per_s": {"kT = 2 eV": {"value": 7.6e-16, "with_the_methods'_highest_and_lowest_ionisation_energies": [7.1e-16, 8e-16]}, "kT = 3 eV": {"value": 4.6e-15, "with_the_methods'_highest_and_lowest_ionisation_energies": [4.4e-15, 4.7e-15]}, "kT = 5 eV": {"value": 2.3e-14, "with_the_methods'_highest_and_lowest_ionisation_energies": [2.3e-14, 2.4e-14]}, "kT = 10 eV": {"value": 1e-13, "with_the_methods'_highest_and_lowest_ionisation_energies": [9.9e-14, 1e-13]}}, "on_G₀W₀'s_levels": {"G₀W₀_levels_[binding_eV,kinetic_eV,electrons,make-up]": [[8.3, 13.8, 2, "54% Ge 4p"], [10.1, 21.3, 2, "37% C 2p, 29% Ge 4p"], [12.3, 14.7, 4, "56% H 1s, 38% Si 3p"], [14.3, 24.9, 4, "57% C 2p, 36% H 1s"], [15.5, 13.4, 2, "42% Ge 4s, 21% C 2p"], [17.9, 9.4, 2, "43% Si 3s, 31% H 1s"], [22.5, 30.9, 2, "49% C 2s, 36% H 1s"], [279.3, 435.5, 2, "99% C 1s", "DFT's"]], "BEB_cross_section_Å²": {"10 eV": 0.539, "12 eV": 1.44, "15 eV": 3.29, "20 eV": 6.48, "30 eV": 10.3, "50 eV": 12.5, "70 eV": 12.4, "100 eV": 11.4, "200 eV": 8.31, "500 eV": 4.58, "1000 eV": 2.7}, "its_peak": {"eV": 56, "Å²": 12.5}, "BEB_rate_coefficient_for_Maxwellian_electrons_m³_per_s": {"kT = 2 eV": 7.6e-16, "kT = 3 eV": 4.8e-15, "kT = 5 eV": 2.5e-14, "kT = 10 eV": 1.1e-13}, "agreement": "Its first level, at 8.34 eV, is 2% above ωB97M-V's vertical ionisation energy. Its peak is 7% above that on Hartree–Fock's levels, and its rate at kT = 3 eV is 4% above theirs."}, "in_ωB97M-V": {"dipole_moment_D": 0.97, "mean_polarisability_Å³": 12.3}, "atoms_in_ωB97X-D3(BJ)_Å": "Ge 0.000 0.000 0.000; C 0.027 1.992 -0.025; H 0.010 2.389 -1.040; H 0.877 2.412 0.520; H -0.878 2.331 0.496; Si 0.507 -0.058 2.380; H -0.280 0.957 3.137; H 1.948 0.311 2.509; H 0.320 -1.375 3.044", "run_times": ["ωB97X-D3(BJ) relaxations of a neutral species, with its vibrations, and its single points in four functionals and with spin–orbit coupling, and its ions at that structure, its Hartree–Fock orbitals and its dipole in small fields, in PySCF (9 atoms): 349 s on 4 vCPUs (AMD EPYC).", "ωB97X-D3(BJ) single points of a neutral and its cation, with the neutral's Hartree–Fock orbitals and G0W0 levels, in PySCF (9 atoms): 40 s on 4 vCPUs (Intel Xeon)."]}